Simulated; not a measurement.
{"formula": "Na2SrV4O12", "space_group": "P4/nbm", "property": "lattice thermal conductivity", "of": {"temperature_K": 300}, "method": {"name": "the phonons' Boltzmann equation with three-phonon, four-phonon and isotope scattering, and wave-like tunnelling between branches, on forces from r²SCAN", "program": "The DFT code, and phono3py 4.13, with our own scripts for the force constants, the four-phonon rates and the isotopes' scattering", "known_error": "In our test of r²SCAN near 300 K on 44 crystals that are bonded in three dimensions, it lay typically 13% above single crystals' measured values and 50% above polycrystals', and one in ten was off by a factor of 2. Our first tests had four-phonon rates from the quartic constants alone. With this record's method, on r²SCAN's or r²SCAN+rVV10's forces from the DFT code, 68 crystals' conductivities near 300 K lay a median of 12% above their measured values, and missed them by a factor of 1.3 on average. Most of those have no molecular ion."}, "notes": ["The conductivity is a mean over directions, for the perfect lattice as it is at 0 K, whether or not that survives to this temperature.", "The force constants were fitted to the forces in 38 randomly displaced supercells, with Born charges found by perturbation theory with r²SCAN.", "The strongest bonds set the cubic forces' share, which says little of a loosely held atom.", "The carriers' medians are weighted by the heat that each mode carries, and that of the free path needn't be the product of the other two. These medians follow whichever modes still carry the heat, so more scattering can raise them.", "Branches are counted from the lowest at each wavevector.", "The phonons' mesh has 81 wavevectors, and a listed mode's share of the heat is that of all its equivalent wavevectors together. The modes nearest Γ also stand for the longer waves that the mesh misses, so their shares, and those of the lowest frequencies, depend on the mesh. The four-phonon rates are sampled at random, so the lifetime and share of a mode that is scattered mostly that way can be far off.", "Tunnelling between branches is in the conductivity, and is left out of the shares of the heat and of the medians.", "An element's sites are numbered in the order in which the structure lists them.", "Wavevectors q are in the reciprocal axes of the conventional cell.", "The remaining notes are on the crystal's structure and ground state.", "In a chromate or an alkali metal's vanadate, the gap in r²SCAN can be too wide, as four were by 15 to 23% in our tests."], "values": {"conductivity_W_per_m_K": 1.8, "conductivity_by_axis_W_per_m_K": {"a": 1.8, "b": 1.8, "c": 1.8}, "isotopically_pure_conductivity_W_per_m_K": 1.8, "conductivity_in_100_nm_grains_W_per_m_K": 1.6, "frequency_below_which_heat_is_carried_in_100_nm_grains_cm-1": {"50%": 60, "90%": 309}, "percent_of_heat_by_the_lowest_three_branches_in_100_nm_grains": 47, "lattice_thermal_diffusivity_mm2_per_s": 0.83, "isochoric_heat_capacity_MJ_per_m3_K": 2.12, "heat_carriers": {"median_free_path_nm": 11, "median_speed_km_per_s": 2.4, "median_lifetime_ps": 5.1, "percent_of_heat_capacity_that_carries_half_the_heat": 1.4}, "frequency_below_which_heat_is_carried_cm-1": {"50%": 57, "90%": 258}, "percent_of_heat_by_frequency_cm-1": {"0 to 100": 77, "100 to 200": 9, "200 to 300": 5, "300 to 400": 3, "400 to 500": 0, "500 to 600": 0, "600 to 700": 0, "700 to 800": 1, "over 800": 5}, "percent_of_heat_by_branch": {"1": 22, "2": 17, "3": 9, "4": 12, "5": 6, "6": 3, "7 to 114": 30}, "modes_that_carry_the_most_heat": [{"branch": 4, "at": "q = (1/3, 0, 0)", "equivalent_wavevectors": 4, "frequency_cm-1": 54, "speed_km_per_s": 4.8, "lifetime_ps": 6.2, "percent_of_heat": 8.7}, {"branch": 1, "at": "q = (1/3, 0, 1/9)", "equivalent_wavevectors": 8, "frequency_cm-1": 33, "speed_km_per_s": 2.5, "lifetime_ps": 10, "percent_of_heat": 6.0}, {"branch": 2, "at": "q = (1/3, 0, 1/9)", "equivalent_wavevectors": 8, "frequency_cm-1": 36, "speed_km_per_s": 2.9, "lifetime_ps": 5.9, "percent_of_heat": 4.6}, {"branch": 1, "at": "q = (1/3, 1/3, 1/9)", "equivalent_wavevectors": 8, "frequency_cm-1": 45, "speed_km_per_s": 2.5, "lifetime_ps": 7.4, "percent_of_heat": 4.0}, {"branch": 3, "at": "q = (0, 0, 1/9)", "equivalent_wavevectors": 2, "frequency_cm-1": 32, "speed_km_per_s": 4.1, "lifetime_ps": 11, "percent_of_heat": 3.1}, {"branch": 7, "at": "q = (1/3, 1/3, 1/9)", "equivalent_wavevectors": 8, "frequency_cm-1": 80, "speed_km_per_s": 3.7, "lifetime_ps": 2.3, "percent_of_heat": 2.6}, {"branch": 1, "at": "q = (1/3, 1/3, 2/9)", "equivalent_wavevectors": 8, "frequency_cm-1": 50, "speed_km_per_s": 2.2, "lifetime_ps": 7.7, "percent_of_heat": 2.6}, {"branch": 6, "at": "q = (1/3, 1/3, 0)", "equivalent_wavevectors": 4, "frequency_cm-1": 72, "speed_km_per_s": 4.2, "lifetime_ps": 3.0, "percent_of_heat": 2.5}], "heat_capacity_weighted_anharmonic_linewidth_percent_of_frequency": 3.3, "cubic_forces_at_classical_thermal_displacements_percent_of_harmonic": 15, "four_phonon_percent_of_heat_carrying_phonons_scattering": 22, "tunnelling_percent_of_conductivity": 25}, "structure": {"origin_choice": 2, "cell": {"a": 10.561, "c": 4.97}, "sites": [["Na", "4e", 0, 0, 0], ["Sr", "2a", 0.25, 0.25, 0], ["V", "8l", 0.5332, 0.25, 0.5], ["O", "8m", 0.1326, 0.8674, 0.3451], ["O", "16n", 0.0529, 0.1818, 0.2651]], "relaxed_in": "r²SCAN", "starting_structure": "a measured one from the Crystallography Open Database"}, "ground_state": {"method": "r²SCAN", "program": "dft", "energy_above_hull_meV_per_atom": 0, "magnetic_order": "none"}, "notes_on_the_results": {"notes": ["The isotopes' scattering is by Tamura's formula, with each atom's density of modes from our own sum over 8,771 wavevectors, in place of phono3py's widths.", "The four-phonon rates are our own sum of the golden rule. Beside the quartic constants, their amplitude has the cubic ones in second order, which cancel much of the quartic term where stiff bonds swing.", "Resonances, which the three-phonon rates already count, are subtracted from the four-phonon ones, and a rate that then falls below zero is set to zero.", "The conductivity may not be converged, since the mesh of phonons has only 81 wavevectors.", "The conductivity would be 24% higher without four-phonon scattering, and unchanged in the relaxation-time approximation.", "Our own correction for the longest sound waves, which phono3py's mesh samples poorly, gives 12% of the conductivity.", "The grains' walls are taken to scatter every phonon. The conductivity in grains includes 0.44 W/(m K) of tunnelling, which was calculated again with the walls' scattering added to the modes' widths.", "Tunnelling isn't calculated again for the mean values without four-phonon scattering and with one isotope of each element, but is held at 0.44 W/(m K).", "By the fitted force constants, the lowest optical mode at Γ is 47 cm⁻¹, with 59% of its kinetic energy on O (53% on O2), 24% on V and 17% on Sr; and the lowest mode of the waves that double the cell, at X, is 39 cm⁻¹, with 40% of its kinetic energy on O (28% on O2 and 12% on O1), 35% on V and 17% on Sr. Under 40 cm⁻¹ the fit can be off by tens of cm⁻¹, and can hide a weak instability. A mode can be low because its atoms are heavy, so these shares needn't show which atom is held most loosely.", "A separate calculation of its harmonic spectrum, by frozen waves, found no imaginary mode at its own wavevectors."]}, "run_times": {"this_property": ["Drawing of randomly displaced supercells: 2 s on 4 vCPUs (Intel Xeon).", "r²SCAN single point, 38 runs: from 8 s (152 atoms, 1 k-point) to 44 s (190 atoms, 4 k-points) on 16 vCPUs (AMD EPYC), summing to 14 min.", "r²SCAN single point, 4 runs (114 atoms, 1 k-point): 23 to 25 s each on 4 vCPUs (AMD EPYC), summing to 96 s.", "r²SCAN DFPT permittivity and Born charges with their ground state (38 atoms, 24 k-points, further k-points of its own for the field's response): 21 s on 16 vCPUs (AMD EPYC).", "phono3py and our own script, phonon Boltzmann transport with three-phonon scattering and randomly sampled four-phonon processes, after a fit of force constants to given forces (38 atoms, 81 three-phonon q-points): 14 min on 16 vCPUs (AMD EPYC).", "Together these used 7.7 vCPU-hours."]}}